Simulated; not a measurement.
{"formula": "La3NbO7", "space_group": "Pnma", "property": "elastic stiffness", "method": {"name": "r²SCAN, from the stresses under strains of about 1% with the atoms relaxed, at 0 K", "program": "dft", "known_error": "In our tests of r²SCAN on semiconductors and insulators without moments, the bulk modulus was typically 6% from the measured one (167 crystals), and the shear modulus 4%, mostly too high (57)."}, "notes": ["The constants are the independent ones, in Voigt's notation, with x along a and y in the plane of a and b.", "The first three moduli are a polycrystal's, as Hill's means of Reuss's and Voigt's bounds, and they give the sound speeds and the Debye temperature. The hydrostatic bulk modulus is a single crystal's, in the limit of zero pressure. The minimum conductivity is Cahill's estimate of what vibrations alone would carry in the same solid fully disordered, at high temperature, and isn't the crystal's.", "An elastically stable crystal can still have unstable vibrations.", "The remaining notes are on the crystal's structure and ground state.", "In a wide-gap oxide of Ti, V, Nb, Ta, Mo or W, the gap in r²SCAN is typically 0 to 15% below the measured edge of absorption, by our tests."], "values": {"bulk_modulus_GPa": 111, "shear_modulus_GPa": 60.7, "young_modulus_GPa": 154, "poisson_ratio": 0.27, "elastically_stable": true, "elastic_constants_GPa": {"C11": 224, "C12": 114, "C13": 57.4, "C22": 244, "C23": 81.3, "C33": 118, "C44": 60.1, "C55": 57.3, "C66": 87.1}, "density_g_per_cm3": 6.2, "hydrostatic_bulk_modulus_GPa": 101, "bulk_modulus_bounds_GPa": [101, 121], "shear_modulus_bounds_GPa": [58.2, 63.2], "universal_anisotropy_index": 0.63, "bulk_over_shear_modulus": 1.83, "young_moduli_along_x_y_z_GPa": [167, 160, 88.8], "linear_compressibilities_along_x_y_z_per_TPa": [2.34, 0.73, 6.83], "longitudinal_sound_speed_km_per_s": 5.57, "transverse_sound_speed_km_per_s": 3.13, "mean_sound_speed_km_per_s": 3.48, "debye_temperature_K": 419, "minimum_lattice_thermal_conductivity_W_per_m_K": 1.1}, "measured": ["Measured: Poisson's ratio 0.267 (polycrystal, 97.3% dense, ultrasonic pulse-echo)."], "structure": {"cell": {"a": 7.763, "b": 11.172, "c": 7.681}, "sites": [["La", "4c", 0.0077, 0.25, 0.2191], ["La", "8d", 0.2491, 0.524, 0.0488], ["Nb", "4c", 0.506, 0.25, 0.752], ["O", "4c", 0.246, 0.25, 0.6804], ["O", "8d", 0.0332, 0.1291, 0.9472], ["O", "8d", 0.0399, 0.6189, 0.4108], ["O", "8d", 0.2534, 0.1187, 0.2745]], "relaxed_in": "r²SCAN", "starting_structure": "a measured one from the Crystallography Open Database"}, "ground_state": {"method": "r²SCAN", "program": "dft", "energy_above_hull_meV_per_atom": 0, "magnetic_order": "none"}, "run_times": {"this_property": ["r²SCAN relaxation in a fixed cell for the elastic constants, 7 runs (44 atoms, 36 k-points): from 30 s (4 steps) to 74 s (6 steps) on 16 vCPUs (AMD EPYC), summing to 6.3 min."]}}